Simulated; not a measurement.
{"material": "amorphous B₃₂Ge₂₃Zr₂₃Si₂₂ oxide", "family": "silicate glasses and oxynitrides", "design": {"base": "B", "second": "Si", "second_percent": 22, "third": "Ge", "third_percent": 23, "fourth": "Zr", "fourth_percent": 23, "nitrogen": 0}, "nominal_atomic_percent": {"B": 11.27, "Ge": 8.1, "O": 64.79, "Si": 7.75, "Zr": 8.1}, "method": "One cell of this glass, which learned potentials quenched from the melt and DFT then relaxed. One cell's values scatter about the glass's. Springs kept the hot anions from pairing. So fast a quench leaves more disorder than a real glass has, and the composition may really crystallise or unmix. VASP then calculated the cells in r²SCAN+rVV10 at one k-point, without spin. A cell counts as relaxed if no force is over 0.15 eV/Å. A learned potential proposes how the ions follow a strain or a field, and directions in which it slides are pinned. That can leave one cell's modulus a fifth too high. The moduli are Voigt's averages, an upper bound. Neighbours are counted within 1.32 times the cation's usual distance to its three nearest anions, and their means are over the cations. The mean bond length averages each kind of bond's median. The formation energy is from the elements' crystals and molecules, whose runs had their own cutoff and k-meshes, with no correction. The electrons' responses are plain r²SCAN's. The spectrum is of independent electrons on a finer mesh, with the empty bands raised by HSE06's shift. Tauc's line is fitted where α is 30,000 to 200,000 per cm, and no gap is given where it ends well below the cells' lowest transitions. The index is at 633 nm, from ε∞ in a finite field, with that spectrum's dispersion.", "check_against_measurements": {"summary": "Against measurements on dense films and bulk glasses of oxides and oxynitrides, this method's mean error, and its root-mean-square error in a change, were: density 1% low and 5% (45 cases); Young's modulus 18% low and 21% (29 cases); index 1% high and 3% (34 cases); dielectric constant κ 3% low and 37% (76 cases); Tauc gap 13% low and 23% (31 cases, and 1 with no value). Over amorphous materials of all sorts, they were 1% high and 2% for 50 bond lengths, and 1% high and 13% for 53 coordination numbers. No formation energy or thermal conductivity was compared.", "properties": {"density": {"bar": "met", "least_change_taken_as_resolved": "12%"}, "Young's modulus": {"bar": "missed, with an error in a change of 21% (23% among films), against a bar of 11% and 64% for predicting no change", "least_change_taken_as_resolved": "26%"}, "refractive index": {"bar": "missed, with an error in a change of 4.1% among films, against a bar of 3.5% and 19% for predicting no change", "least_change_taken_as_resolved": "7%"}, "dielectric constant κ": {"bar": "missed, with an error in a change of 37% (45% among films), against a bar of 15% and 90% for predicting no change", "least_change_taken_as_resolved": "57%"}, "Tauc gap": {"bar": "missed, with an error in a change of 23%, against a bar of 9% and 39% for predicting no change", "least_change_taken_as_resolved": "26%"}, "mean bond length": {"bar": "missed, with an error in a change of 2.7% among films, against a bar of 2% and 22% for predicting no change", "least_change_taken_as_resolved": "4%"}, "mean coordination number": {"bar": "missed, with an error in a change of 13% (15% among films), against a bar of 10% and 69% for predicting no change", "least_change_taken_as_resolved": "17%"}}}, "atoms_in_the_cell": {"B": 10, "Ge": 8, "O": 63, "Si": 8, "Zr": 8}, "density_g_per_cm3": 3.302, "youngs_modulus_gpa": 55.845, "mean_coordination": 4.118, "mean_bond_length_angstrom": 1.745, "formation_energy_ev_per_atom": -2.689, "static_dielectric_constant": 7.182, "refractive_index": 1.678, "tauc_gap_ev": 5.683, "bulk_modulus_gpa": 34.706, "shear_modulus_gpa": 22.668, "electronic_dielectric_constant": 2.76, "hse06_gap_between_levels_at_gamma_ev": 5.699, "failures": [], "structure_from_the_learned_potential": {"cubic_cell_side_angstrom": 11.074, "positions_angstrom": {"B": [[9.049, 8.232, 1.031], [4.855, 0.515, 10.464], [8.342, 1.036, 9.805], [2.389, 3.038, 10.804], [9.533, 10.069, 10.552], [5.433, 0.286, 5.478], [1.393, 10.79, 2.918], [2.069, 9.492, 7.781], [10.023, 4.018, 6.962], [10.431, 7.064, 5.505]], "Ge": [[1.698, 6.915, 6.851], [8.878, 3.442, 0.332], [9.448, 6.246, 10.233], [1.11, 2.636, 8.475], [3.419, 6.241, 9.117], [8.149, 0.039, 4.486], [5.3, 6.981, 6.818], [3.038, 4.082, 3.906]], "O": [[7.789, 3.407, 1.782], [1.828, 5.335, 3.921], [4.957, 1.135, 9.222], [9.156, 1.213, 5.242], [1.988, 3.637, 9.672], [9.036, 9.621, 4.536], [4.724, 4.43, 3.528], [2.252, 0.535, 3.649], [9.904, 5.181, 3.215], [2.436, 1.953, 7.565], [9.556, 8.488, 2.257], [3.323, 3.129, 5.317], [2.676, 7.506, 5.53], [4.069, 6.758, 2.6], [5.031, 8.379, 5.81], [6.086, 3.1, 10.49], [0.369, 1.308, 9.309], [10.493, 3.55, 0.808], [4.381, 7.436, 8.266], [3.649, 0.294, 11.066], [8.704, 9.231, 0.165], [5.014, 1.65, 2.352], [4.565, 5.029, 9.593], [1.745, 2.008, 0.354], [3.05, 9.05, 3.808], [2.218, 10.237, 8.871], [6.026, 0.289, 0.084], [10.925, 7.783, 4.421], [0.327, 10.116, 3.443], [8.906, 10.917, 9.657], [7.748, 0.434, 2.837], [6.692, 10.871, 5.384], [4.81, 5.466, 6.15], [3.642, 3.267, 0.308], [0.088, 6.421, 10.424], [7.586, 1.617, 8.844], [6.713, 6.041, 3.052], [10.15, 3.511, 5.708], [10.895, 3.715, 7.97], [2.613, 9.922, 6.539], [9.141, 7.134, 5.93], [5.406, 5.078, 1.04], [7.152, 3.711, 4.914], [0.211, 6.275, 6.223], [10.734, 2.441, 3.447], [8.486, 1.735, 11.037], [8.615, 4.676, 10.206], [9.108, 7.009, 8.702], [5.876, 3.285, 7.816], [1.682, 10.823, 1.578], [1.567, 5.13, 1.153], [5.074, 1.511, 5.937], [8.804, 6.937, 0.643], [0.727, 1.39, 5.669], [2.293, 3.044, 2.733], [4.308, 10.65, 5.132], [10.861, 10.024, 10.705], [2.311, 5.658, 7.878], [6.969, 6.725, 7.243], [2.65, 6.911, 10.511], [8.948, 4.847, 7.217], [1.364, 8.315, 7.844], [1.287, 7.632, 1.566]], "Si": [[10.512, 2.077, 4.994], [10.207, 9.041, 3.606], [8.535, 6.408, 7.293], [3.597, 9.082, 5.358], [4.912, 4.179, 10.895], [1.36, 6.513, 0.368], [6.111, 2.274, 9.013], [5.228, 5.667, 2.542]], "Zr": [[0.349, 4.096, 2.467], [2.296, 7.318, 3.259], [2.713, 1.118, 5.809], [5.448, 3.582, 5.915], [6.751, 1.442, 1.513], [8.051, 4.635, 3.442], [3.103, 1.343, 1.854], [1.416, 0.055, 10.454]]}}, "structure_relaxed_by_dft": {"cubic_cell_side_angstrom": 11.007, "positions_angstrom": {"B": [[8.988, 8.137, 1.01], [4.853, 0.53, 10.403], [8.332, 1.027, 9.723], [2.38, 3.068, 10.793], [9.475, 9.965, 10.444], [5.395, 0.246, 5.455], [1.383, 10.722, 2.914], [2.038, 9.415, 7.739], [9.921, 4.007, 6.941], [10.353, 6.961, 5.414]], "Ge": [[1.672, 6.836, 6.795], [8.819, 3.43, 0.302], [9.41, 6.184, 10.116], [1.09, 2.684, 8.462], [3.394, 6.175, 9.041], [8.106, 11.002, 4.512], [5.244, 6.952, 6.73], [3.036, 4.089, 3.912]], "O": [[7.76, 3.406, 1.777], [1.792, 5.304, 3.967], [4.957, 1.152, 9.159], [9.082, 1.172, 5.305], [1.97, 3.681, 9.668], [8.996, 9.514, 4.571], [4.715, 4.389, 3.48], [2.218, 0.556, 3.652], [9.909, 5.185, 3.237], [2.416, 1.991, 7.555], [9.435, 8.434, 2.25], [3.335, 3.091, 5.292], [2.644, 7.444, 5.476], [4.03, 6.732, 2.62], [4.978, 8.343, 5.713], [6.089, 3.085, 10.458], [0.353, 1.337, 9.279], [10.437, 3.608, 0.771], [4.31, 7.397, 8.171], [3.641, 0.331, 11.005], [8.649, 9.113, 0.113], [5.024, 1.641, 2.383], [4.57, 4.994, 9.523], [1.729, 2.035, 0.402], [2.923, 9.008, 3.757], [2.201, 10.174, 8.822], [6.024, 0.287, 0.089], [10.883, 7.7, 4.354], [0.29, 10.067, 3.407], [8.851, 10.824, 9.558], [7.76, 0.415, 2.853], [6.631, 10.709, 5.359], [4.794, 5.428, 6.049], [3.648, 3.283, 0.351], [0.121, 6.335, 10.296], [7.588, 1.649, 8.775], [6.699, 6.033, 3.082], [10.069, 3.498, 5.689], [10.794, 3.752, 7.967], [2.562, 9.859, 6.49], [9.046, 7.017, 5.797], [5.423, 5.115, 1.031], [7.133, 3.615, 4.849], [0.176, 6.197, 6.185], [10.584, 2.409, 3.424], [8.492, 1.702, 10.972], [8.536, 4.632, 10.078], [9.08, 6.987, 8.598], [5.866, 3.323, 7.778], [1.691, 10.759, 1.574], [1.59, 5.17, 1.221], [5.087, 1.467, 5.959], [8.805, 6.825, 0.638], [0.709, 1.397, 5.653], [2.279, 3.037, 2.748], [4.247, 10.596, 5.066], [10.807, 9.932, 10.614], [2.303, 5.559, 7.796], [6.902, 6.743, 7.205], [2.659, 6.87, 10.44], [8.815, 4.802, 7.173], [1.352, 8.227, 7.811], [1.231, 7.663, 1.497]], "Si": [[10.408, 2.057, 4.987], [10.132, 8.97, 3.578], [8.454, 6.377, 7.214], [3.53, 9.029, 5.29], [4.923, 4.183, 10.849], [1.349, 6.505, 0.347], [6.111, 2.292, 8.956], [5.218, 5.668, 2.547]], "Zr": [[0.355, 4.046, 2.461], [2.208, 7.255, 3.204], [2.679, 1.113, 5.804], [5.44, 3.532, 5.87], [6.755, 1.42, 1.534], [8.048, 4.628, 3.448], [3.111, 1.345, 1.871], [1.402, 0.066, 10.406]]}}, "run_times": ["melt and quench on the learned potential PET-MAD-S 1.6 (with VASP's single points, to correct its pressure), 6 runs (97 to 102 atoms): 7,287 to 10,013 s each on 4 vCPUs (AMD EPYC).", "r²SCAN+rVV10 relaxation in VASP, 6 runs (97 to 102 atoms): 412 to 812 s each on 16 vCPUs (AMD EPYC, Intel Xeon).", "r²SCAN response to a field in VASP, 4 runs (97 to 102 atoms): 900 to 2,830 s each on 16 vCPUs (AMD EPYC, Intel Xeon).", "r²SCAN+rVV10 force constants in VASP, 4 runs (97 to 102 atoms): 979 to 1,333 s each on 16 vCPUs (AMD EPYC, Intel Xeon).", "r²SCAN+rVV10 elastic constants in VASP, 6 runs (97 to 102 atoms): 1,388 to 2,001 s each on 16 vCPUs (AMD EPYC, Intel Xeon).", "HSE06 levels in VASP, 4 runs (97 to 102 atoms): 154 to 244 s each on 16 vCPUs (AMD EPYC, Intel Xeon).", "r²SCAN optical spectrum in VASP, 4 runs (97 to 102 atoms): 602 to 935 s each on 16 vCPUs (AMD EPYC)."]}